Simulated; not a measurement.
{"property": "binding energies and charge levels of a defect pair", "host": "4H-SiC", "formula": "SiC", "space_group": "P6_3mc", "defect": "As on a site of Si next to an interstitial H", "symbol": "As_Si–H_i", "method": "The defects' values and the gaps are calculated by DFT, and not measured. The main ones are the hybrid HSE06's, with r²SCAN's beside them where those were obtained. The program is the DFT code, a plane-wave PAW code, at 420 eV, with one mean-value k-point in each supercell. In every functional the cell is held at r²SCAN's lattice, and the host's sites and the distances between them are r²SCAN's. At each charge r²SCAN relaxed many starts in the small cell (sites, bonds made or broken, spins and random moves), and the best of those in the main cell. HSE06 then relaxed the best few at the charges that might be stable, with further starts where a carrier might settle on one atom. In the main cell the lowest states' energies add r²SCAN's change from that k-point to a 2×2×2 mesh. Charged cells have Kumagai and Oba's correction (Phys. Rev. B 89, 195205), by our own code, with the static permittivity. Band edges are the perfect crystal's in the same functional, a hybrid's from a coarse mesh plus r²SCAN's change to a fine one, and they aren't shifted to the measured gap. As a check of the size, r²SCAN's lowest structures were relaxed again in the large cell. There is no spin–orbit coupling, dispersion term or vibrational energy. Each run's spin is collinear and fixed. Open shells with no net spin were tried only on dangling bonds in a covalent crystal, or where some moments had turned over by themselves. Holes on separate anions were mostly tried only with parallel spins, so their net spin is undecided.", "known_error": "Against 60 measured levels of pairs, most of them in Si and none a deep one in an oxide, this method's HSE06 missed by 0.09 eV on average and by at most 0.42, so close levels or spins may be in the wrong order, and 14 of the 60 came out metastable or at or beyond a band's edge. Against 18 measured binding energies HSE06 missed by 0.21 eV on average and by at most 0.74, nearly always binding too strongly. Other functionals' values weren't checked against measurements. Levels in wide-gap oxides and nitrides are probably less sure, since they move with the share of exact exchange. The large cell moved about 95% of r²SCAN's levels and bindings by 0.09 eV or less, though it tends to move a layered host's further. Searching 61 defects again, with three times the random moves, found a lower state in HSE06 for 5 of them, by 0.2 to 0.5 eV, and at 7 of 183 stable charges.", "definitions": "The two parts are nearest neighbours of their kinds of site, and an interstitial lies beside its partner or on an atom beside it. A binding energy is the separate parts' energy less the pair's, so it's positive where they attract. At a fixed charge the parts share it in the cheapest way that their counted states allow, which may leave a hole (h⁺) or an electron (e⁻) to the crystal. At a given Fermi level each has its own stable charge, and electrons come and go at that level. A neutral defect is the lowest of its neutral state and its charged ones with their carriers given to the crystal, at the band's edge or self-trapped. Each charge has the lowest sites, shape and spin that were found for it, so a level may join states on unlike sites. Levels are thermodynamic. Stable charges, structures and unlabelled values are HSE06's. A level at or just beyond an edge is of a localised state, and may lie inside the real gap, above all where HSE06's is too narrow. Another functional's values are for the same charges, from its own valence band, and may lie outside its own gap. They're left out where no such state was obtained in it, or its lowest isn't counted. A state isn't counted if a carrier has over 30% of its weight spread on the far half of the atoms, so shallow, hydrogen-like levels are missing, and such a donor or acceptor shows as charged across the gap. Nor is one in which the host breaks down at an extreme charge, by joining its anions with more holes than the parts bring or by further atoms leaving their sites, though most that have a milder charge's shape do count, as do most pairs with v_O at +2. Such states weren't searched in full. A state's energy is its cell's less the perfect cell's, with its electrons exchanged at the valence band's top and no reservoir for its atoms. Its nearest atoms are in Å from its middle. An atom's moment is the spin in its share of the cell, which can be a neighbour's dangling bond's. A small v is a vacancy.", "notes_with_values_in_HSE06_unless_they_name_another_method": [], "band_gap_eV": {"HSE06": 3.14, "r2SCAN": 2.6}, "binding_energies": {"at_fixed_charge": [{"reaction": "As_Si(+1) + H_i(+1) → As_Si–H_i(+2)", "binding_eV": {"HSE06": -0.36, "r2SCAN": -0.35, "r2SCAN_in_the_large_cell": -0.35}}, {"reaction": "As_Si(+1) + H_i(-1) → As_Si–H_i(0)", "binding_eV": {"HSE06": 0.43, "r2SCAN": 0.42, "r2SCAN_in_the_large_cell": 0.42}}], "by_fermi_level_in_HSE06": [{"fermi_level": "the valence band's top", "reaction": "As_Si(+1) + H_i(+1) → As_Si–H_i(+2)", "binding_eV": {"HSE06": -0.36}}, {"fermi_level": "mid-gap", "reaction": "As_Si(+1) + H_i(+1) + 2 e⁻ → As_Si–H_i(0)", "binding_eV": {"HSE06": 0.03}}, {"fermi_level": "the conduction band's bottom", "reaction": "As_Si(+1) + H_i(-1) → As_Si–H_i(0)", "binding_eV": {"HSE06": 0.43}}], "between_neutral_defects_in_HSE06": {"binding_eV": {"HSE06": 2.37}, "with_their_carriers_in_the_crystal": ["As_Si(+1)"]}}, "stable_charges_in_HSE06": [2, 0], "charge_transition_levels": [{"transition": "(+2/0)", "above_valence_band_eV": {"HSE06": 1.37, "r2SCAN": 0.95, "r2SCAN_in_the_large_cell": 0.95}, "below_conduction_band_in_HSE06_eV": 1.77}], "levels_of_metastable_charges_between": [{"transition": "(+2/+1)", "above_valence_band_eV": {"HSE06": 1.94, "r2SCAN": 1.48}, "below_conduction_band_in_HSE06_eV": 1.2}, {"transition": "(+1/0)", "above_valence_band_eV": {"HSE06": 0.81, "r2SCAN": 0.43}, "below_conduction_band_in_HSE06_eV": 2.33}], "parts_alone": {"As_Si": {"stable_charges_in_HSE06": [1], "charge_transition_levels": []}, "H_i": {"stable_charges_in_HSE06": [1, -1], "charge_transition_levels": [{"transition": "(+1/-1)", "above_valence_band_eV": {"HSE06": 1.77, "r2SCAN": 1.34, "r2SCAN_in_the_large_cell": 1.34}, "below_conduction_band_in_HSE06_eV": 1.37}], "levels_of_metastable_charges_between": [{"transition": "(+1/0)", "above_valence_band_eV": {"HSE06": 2.34, "r2SCAN": 1.88, "r2SCAN_in_the_large_cell": 1.88}, "below_conduction_band_in_HSE06_eV": 0.8}, {"transition": "(0/-1)", "above_valence_band_eV": {"HSE06": 1.2, "r2SCAN": 0.81, "r2SCAN_in_the_large_cell": 0.8}, "below_conduction_band_in_HSE06_eV": 1.94}]}}, "states": [{"method": "HSE06, with r²SCAN's change to the finer mesh in its energy", "charge": 2, "stable_for_fermi_levels_eV": [0.0, 1.37], "net_spin_μB": 0, "structure": "One H lies between the sites, with 1 C at 1.11 Å. One As lies on a 4-fold site of Si, with 4 C at 1.92 to 1.94 Å. Those two atoms are 2.87 Å apart.", "energy_eV": {"HSE06": -4235.131}, "of_which_Kumagai_Oba_correction_eV": 0.812, "nearest_atoms": ["H 1.08 -0.35 0.88", "As -1.08 0.35 -0.88", "C 1.94 0.35 0.98", "Si 2.06 -1.57 1.73", "C -2.65 1.25 -1.51", "C -1.08 -1.46 -1.51", "C 0.48 1.26 -1.52", "C -1.08 0.35 1.07", "Si 0.42 1.34 1.70", "C 0.47 -2.32 1.04", "Si 2.04 0.36 -0.94", "Si -1.09 -1.46 1.68"], "next_state_found": {"method": "HSE06, with r²SCAN's change to the finer mesh in its energy", "higher_by_eV": {"HSE06": 0.02}, "net_spin_μB": 0, "structure": "One H lies between the sites, with 1 C at 1.11 Å. One As lies on a 4-fold site of Si, with 4 C at 1.91 to 1.93 Å. Those two atoms are 2.86 Å apart."}}, {"method": "HSE06, with r²SCAN's change to the finer mesh in its energy", "charge": 1, "stable_for_fermi_levels_eV": null, "net_spin_μB": 1, "structure": "One H lies between the sites, with 1 C at 1.13 Å. One As lies on a 4-fold site of Si, with 4 C at 1.91 to 2.38 Å. Those two atoms are 3.51 Å apart. Its largest moments, in μB, are 0.37 on As and 0.12 on H.", "energy_eV": {"HSE06": -4233.195}, "of_which_Kumagai_Oba_correction_eV": 0.244}, {"method": "HSE06, with r²SCAN's change to the finer mesh in its energy", "charge": 0, "stable_for_fermi_levels_eV": [1.37, 3.14], "net_spin_μB": 0, "structure": "One As lies on a 4-fold site of Si, with 1 H at 1.89 Å and 4 C at 1.93 to 1.96 Å. One H lies between the sites, with 3 Si at 1.79 to 1.82 Å and 1 As at 1.89 Å. Those two atoms are 1.89 Å apart.", "energy_eV": {"HSE06": -4232.385}, "of_which_Kumagai_Oba_correction_eV": 0, "nearest_atoms": ["As 0.00 -0.89 -0.32", "H 0.00 0.89 0.32", "Si 0.00 0.88 2.11", "Si -1.48 1.73 -0.30", "Si 1.48 1.73 -0.30", "C 1.59 -0.04 -1.00", "C -1.59 -0.05 -1.00", "C 0.00 -0.97 1.61", "C 0.00 -2.73 -0.97", "C -1.58 1.77 1.58", "C 1.58 1.77 1.59", "C 0.00 2.67 -1.00"], "next_state_found": {"method": "HSE06, with r²SCAN's change to the finer mesh in its energy", "higher_by_eV": {"HSE06": 0.03}, "net_spin_μB": 0, "structure": "One As lies on a 4-fold site of Si, with 1 H at 1.86 Å and 4 C at 1.93 to 1.98 Å. One H lies between the sites, with 3 Si at 1.82 Å and 1 As at 1.86 Å. Those two atoms are 1.86 Å apart."}}, {"method": "HSE06, with r²SCAN's change to the finer mesh in its energy", "charge": -1, "stable_for_fermi_levels_eV": null, "net_spin_μB": 1, "structure": "One H lies between the sites, with 1 C at 1.11 Å. One As lies 0.73 Å from a 4-fold site of Si, with 1 H at 1.82 Å, 3 C at 1.98 Å and 3 Si at 2.55 to 2.56 Å. Those two atoms are 1.82 Å apart. Its largest moments, in μB, are 0.11 on C, 0.11 on C, 0.10 on As and 0.10 on C.", "energy_eV": {"HSE06": -4228.217}, "of_which_Kumagai_Oba_correction_eV": 0.064}], "search": {"charges_tried": [-2, -1, 0, 1, 2, 3, 4], "r2SCAN_relaxations_in_the_small_cell": 442, "r2SCAN_relaxations_in_the_main_cell": 34, "HSE06_relaxations": 14}, "host_crystal": {"lattice": "relaxed in r²SCAN", "primitive_cell_Å": ["3.0775 0.0000 0.0000", "-1.5388 2.6652 0.0000", "0.0000 0.0000 10.0765"], "atoms_Å": ["Si 0.0000 0.0000 10.0762", "Si 0.0000 0.0000 5.0380", "Si 0.0000 1.7768 2.5194", "Si 1.5388 0.8884 7.5577", "C 0.0000 0.0000 1.8885", "C 0.0000 0.0000 6.9268", "C 0.0000 1.7768 4.4143", "C 1.5388 0.8884 9.4526"], "static_permittivity_in_r2SCAN_xx_yy_zz": [9.7, 9.7, 10.4], "supercells": {"small": {"atoms": 96, "nearest_image_Å": 10.7}, "main": {"atoms": 160, "nearest_image_Å": 12.3, "matrix": [[0, 4, 0], [2, -1, -1], [-5, -2, 0]], "k_point": [0.188, 0.145, 0.25]}, "large": {"atoms": 320, "nearest_image_Å": 15.9}}}, "run_times": ["search of many r²SCAN relaxations, four at a time, in the small cell, 11 runs (96 to 97 atoms): 509 to 1,290 s each on 16 vCPUs (AMD EPYC).", "r²SCAN relaxation, in the main cell, 35 runs: 28 to 162 s each on 8 vCPUs (AMD EPYC, Intel Xeon).", "HSE06 band edges, in the primitive cell (8 atoms): 8 s on 32 vCPUs (AMD EPYC).", "r²SCAN band edges, in the primitive cell, 2 runs (8 atoms): 6 to 10 s each on 32 vCPUs (AMD EPYC).", "HSE06 relaxation, in the main cell, 15 runs: 5 to 10 s each on one H100.", "r²SCAN single point, in the main cell on 2×2×2 k-points, 24 runs: 23 to 107 s each on 16 vCPUs (AMD EPYC, Intel Xeon).", "r²SCAN single point, in the main cell, 10 runs: 20 to 50 s each on 8 vCPUs (AMD EPYC).", "r²SCAN relaxation, in the large cell: 31 s on 32 vCPUs (AMD EPYC).", "r²SCAN relaxation, in the large cell, 2 runs: 5 to 6 s each on one H100."]}